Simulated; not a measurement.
{"material": "Sr₀.₅Pb₀.₅SnO₃/Ba₀.₅Sr₀.₅Hf₀.₇₅Ti₀.₂₅O₃ on Ba₀.₅Sr₀.₅Hf₀.₇₅Ti₀.₂₅O₃(001)", "family": "junctions of perovskite oxides", "design": {"substrate": "Ba0.5Sr0.5Hf0.75Ti0.25O3", "face": "001", "first": "Sr0.5Pb0.5SnO3", "second": "Ba0.5Sr0.5Hf0.75Ti0.25O3"}, "junction": "Sr₀.₅Pb₀.₅SnO₃/Ba₀.₅Sr₀.₅Hf₀.₇₅Ti₀.₂₅O₃ on Ba₀.₅Sr₀.₅Hf₀.₇₅Ti₀.₂₅O₃(001)", "structure": "perovskite", "substrate": "Ba₀.₅Sr₀.₅Hf₀.₇₅Ti₀.₂₅O₃", "face": "(001)", "method": {"program": "dft", "version": "0.2.0 for most permittivities and relaxations of superlattices", "settings": "PAW at 520 eV. Each layer is relaxed in r²SCAN as a strained bulk crystal. Its band edges are those of a dielectric-dependent hybrid, which is PBE0 with its share of exact exchange set once to the inverse of the layer's electronic permittivity in r²SCAN. r²SCAN adds the shifts from a finer k-mesh and from spin–orbit coupling. The potentials at the atoms of an r²SCAN superlattice line up the two layers, whose middles are held while the interfaces relax, and the barriers are the mean of its two interfaces'."}, "check_against_measurements": {"summary": "The barrier for holes was compared with five measured junctions (Schafranek et al., 2011; Treske et al., 2015; Baniecki et al., 2017; Kim et al., 2019; Hoffmann et al., 2026), which are too few for a verdict. Two of the five are photoemission values that their authors think 0.3 and 0.4 eV too small, and two more junctions were left out since laboratories disagree. Its mean error was 0.58 eV in a value, more than the measured values' mean size of 0.34 eV, and 0.43 eV in a change between two junctions, which beats predicting no change (0.73 eV) only through one of the five. Two barriers calculated as 1.1 eV were measured as 0.16 and 0.30 eV, and one calculated as −0.54 eV as 0.15 eV. HSE06, which hadn't been chosen beforehand, did better on the same five, with 0.37 eV in a value and 0.16 eV in a change. The barrier for electrons did worse than predicting no change, with a mean error of 1.2 eV on six junctions, whose values were derived from valence offsets and gaps, or from tunnelling fits that their authors call underestimates (Kim et al., 2017 and 2019; Cho et al., 2021). Alloys and the gaps are unchecked.", "properties": {"barrier for holes": {"bar": "missed, with too few cases, an error in a change of 0.43 eV, against a bar of 0.35 and 0.73 for predicting no change, and an error in a value of 0.58 eV, against a bar of 0.17", "least_change_taken_as_resolved": "0.75 eV"}}, "failed": {"barrier for electrons": "an error in a change of 0.83 eV, against a bar of 0.13 and 0.27 for predicting no change"}}, "warnings": "An alloy is one small ordered cell, the interfaces are undoped, and the atoms don't vibrate. Whether a layer could be grown, or would relax its strain, separate or take another structure, is untested. Each bulk layer keeps a centre of inversion, so a ferroelectric is calculated unpolarised. The superlattice's free planes can polarise. In five junctions with a titanate, barring their moves in the plane changed the r²SCAN line-up by up to 0.05 eV. Relaxed in the DFT code's r²SCAN, eleven alloys' lattice constants lay from 0.1% below to 0.8% above the interpolated ones, so an alloy's strains can be out by that much. Two B cations in equal amounts are in rock-salt order, whose gap may be far from a random alloy's. The layers share an AO plane at one interface and a BO₂ plane at the other, and the barriers are the mean of the two. Those planes leave no charge even where the cations' valences differ, so any electron gas is left out.", "definitions": "The barrier for electrons is the second layer's conduction edge less the first's, and that for holes is the first's valence edge less the second's. Of the four methods, the last is the result, and the only one that the check against measurements speaks of. The substrate only sets the lattice in the plane. Strain is positive under tension, against a lattice that in an alloy is interpolated linearly between calculated ones.", "barriers_from_the_first_layer_into_the_second_eV": {"r²SCAN": {"electrons": 0.416, "holes": 0.428}, "HSE06": {"electrons": 0.713, "holes": 0.567}, "dielectric-dependent hybrid": {"electrons": 0.747, "holes": 0.608}, "that hybrid with spin–orbit coupling": {"electrons": 0.755, "holes": 0.611}}, "calculated_alignment": "straddling (type I)", "layers": [{"material": "Sr₀.₅Pb₀.₅SnO₃", "is_an_ordered_model_of_an_alloy": true, "strains_along_the_cell_vectors_in_the_plane_percent": [0.66, 0.66], "principal_strains_in_the_plane_percent": [0.66, 0.66], "strain_along_the_growth_percent": -0.67, "mean_bonds_A": {"Sn–O": 2.068}, "mean_B_O_B_angles_degrees": {"in the plane": 159.9, "across the plane": 157.6}, "electronic_permittivity_r2scan": 4.74, "share_of_exact_exchange": 0.211, "orbitals_of_the_edges_r2scan": {"valence": {"O 2p": 0.756, "Sn 5p": 0.008, "Pb 6s": 0.227}, "conduction": {"O 2s": 0.147, "O 2p": 0.264, "Sn 5s": 0.531, "Sr 5s": 0.016, "Pb 6s": 0.04}}, "gap_eV": {"r²SCAN": 2.17, "HSE06": 2.851, "dielectric-dependent hybrid": 3.244, "that hybrid with spin–orbit coupling": 3.231}, "structure_before_relaxing_A": {"symbols": ["O", "O", "O", "O", "O", "O", "O", "O", "O", "O", "O", "O", "Sn", "Sn", "Sn", "Sn", "Sr", "Pb", "Sr", "Pb"], "cell": [[5.779, 0.0, 0.0], [0.0, 5.779, 0.0], [0.0, 0.0, 8.086926]], "positions": [[1.300275, 1.589225, -0.202173], [4.189775, 1.300275, 0.202173], [1.589225, 4.478725, -0.202173], [4.478725, 4.189775, 0.202173], [0.28895, 0.0, 2.021731], [2.60055, 2.8895, 2.021731], [1.300275, 1.589225, 4.245636], [4.189775, 1.300275, 3.84129], [1.589225, 4.478725, 4.245636], [4.478725, 4.189775, 3.84129], [-0.28895, 0.0, 6.065194], [3.17845, 2.8895, 6.065194], [0.0, 0.0, 0.0], [2.8895, 2.8895, 0.0], [0.0, 0.0, 4.043463], [2.8895, 2.8895, 4.043463], [2.8895, 0.0, 2.021731], [0.0, 2.8895, 2.021731], [2.8895, 0.0, 6.065194], [0.0, 2.8895, 6.065194]]}, "structure_after_relaxing_A": {"symbols": ["O", "O", "O", "O", "O", "O", "O", "O", "O", "O", "O", "O", "Sn", "Sn", "Sn", "Sn", "Sr", "Pb", "Sr", "Pb"], "cell": [[5.779, 0.0, 0.0], [0.0, 5.779, 0.0], [0.0, 0.0, 8.064513]], "positions": [[1.324346, 1.564419, 7.743294], [4.16967, 1.284188, 0.278827], [1.60933, 4.494812, 7.785686], [4.454654, 4.214581, 0.321219], [0.401207, 0.056409, 2.016128], [2.501287, 2.944061, 2.016128], [1.324346, 1.564419, 4.353475], [4.16967, 1.284188, 3.753429], [1.60933, 4.494812, 4.311083], [4.454654, 4.214581, 3.711038], [5.377793, -0.056409, 6.048385], [3.277713, 2.834939, 6.048385], [0.0, -0.0, 0.0], [2.8895, 2.8895, 0.0], [0.0, -0.0, 4.032256], [2.8895, 2.8895, 4.032256], [2.913228, -0.123523, 2.016128], [-0.068747, 2.803873, 2.016128], [2.865772, 0.123523, 6.048385], [0.068747, 2.975127, 6.048385]]}}, {"material": "Ba₀.₅Sr₀.₅Hf₀.₇₅Ti₀.₂₅O₃", "is_an_ordered_model_of_an_alloy": true, "strains_along_the_cell_vectors_in_the_plane_percent": [0.0, 0.0], "principal_strains_in_the_plane_percent": [0.0, 0.0], "strain_along_the_growth_percent": 0.41, "mean_bonds_A": {"Hf–O": 2.078, "Ti–O": 1.992}, "mean_B_O_B_angles_degrees": {"in the plane": 168.5, "across the plane": 171.4}, "electronic_permittivity_r2scan": 4.55, "share_of_exact_exchange": 0.22, "orbitals_of_the_edges_r2scan": {"valence": {"O 2p": 0.997}, "conduction": {"O 2p": 0.02, "Hf 5d": 0.221, "Ti 3d": 0.755}}, "gap_eV": {"r²SCAN": 3.014, "HSE06": 4.131, "dielectric-dependent hybrid": 4.6, "that hybrid with spin–orbit coupling": 4.596}, "structure_before_relaxing_A": {"symbols": ["O", "O", "O", "O", "O", "O", "O", "O", "O", "O", "O", "O", "Hf", "Hf", "Hf", "Ti", "Ba", "Sr", "Ba", "Sr"], "cell": [[5.779, 0.0, 0.0], [0.0, 5.779, 0.0], [0.0, 0.0, 8.173]], "positions": [[1.300275, 1.589225, -0.204319], [4.189775, 1.300275, 0.204319], [1.589225, 4.478725, -0.204319], [4.478725, 4.189775, 0.204319], [0.288959, 0.0, 2.04325], [2.600541, 2.8895, 2.04325], [1.300275, 1.589225, 4.290819], [4.189775, 1.300275, 3.882181], [1.589225, 4.478725, 4.290819], [4.478725, 4.189775, 3.882181], [-0.288959, 0.0, 6.12975], [3.178459, 2.8895, 6.12975], [0.0, 0.0, 0.0], [2.8895, 2.8895, 0.0], [0.0, 0.0, 4.0865], [2.8895, 2.8895, 4.0865], [2.8895, 0.0, 2.04325], [0.0, 2.8895, 2.04325], [2.8895, 0.0, 6.12975], [0.0, 2.8895, 6.12975]]}, "structure_after_relaxing_A": {"symbols": ["O", "O", "O", "O", "O", "O", "O", "O", "O", "O", "O", "O", "Hf", "Hf", "Hf", "Ti", "Ba", "Sr", "Ba", "Sr"], "cell": [[5.779, 0.0, 0.0], [0.0, 5.779, 0.0], [0.008372, -0.00756, 8.206713]], "positions": [[1.229965, 1.663876, 8.052448], [4.138699, 1.252814, -0.024159], [1.648672, 4.518626, 8.230872], [4.557406, 4.107564, 0.154265], [0.072716, 0.152603, 2.061083], [2.791012, 2.794884, 2.117905], [1.489095, 1.474663, 4.231611], [4.349553, 1.52604, 4.125533], [1.437819, 4.2454, 4.08118], [4.298277, 4.296778, 3.975102], [5.714656, -0.160163, 6.14563], [2.99636, 2.976556, 6.088808], [0.0, 0.0, -0.0], [2.8895, 2.8895, -0.0], [0.004186, -0.00378, 4.103356], [2.893686, 2.88572, 4.103356], [2.90546, -0.01275, 2.102595], [0.028923, 2.861145, 2.119567], [2.881912, 0.00519, 6.104118], [-0.020551, 2.910295, 6.087145]]}}], "superlattice": {"thicknesses_A": {"Ba₀.₅Sr₀.₅Hf₀.₇₅Ti₀.₂₅O₃": 22.6, "Sr₀.₅Pb₀.₅SnO₃": 26.2}, "atoms_held": [1, 3, 6, 8, 11, 14, 17, 20, 23, 26, 29, 31, 34, 36, 39, 42, 45, 48, 51, 53, 56, 59, 63, 66, 70, 73, 76, 79, 82, 85, 89, 92, 95, 98, 102, 105, 108, 111, 115, 118], "structure_before_relaxing_A": {"symbols": ["O", "O", "O", "O", "O", "O", "O", "O", "O", "O", "O", "O", "O", "O", "O", "O", "O", "O", "O", "O", "O", "O", "O", "O", "O", "O", "O", "O", "O", "O", "O", "O", "O", "Hf", "Hf", "Hf", "Hf", "Hf", "Hf", "Hf", "Hf", "Ti", "Ti", "Ti", "Ba", "Ba", "Ba", "Sr", "Sr", "Sr", "Ba", "Ba", "Sr", "Sr", "Sr", "O", "O", "O", "O", "O", "O", "O", "O", "O", "O", "O", "O", "O", "O", "O", "O", "O", "O", "O", "O", "O", "O", "O", "O", "O", "O", "O", "O", "O", "O", "O", "O", "O", "O", "O", "O", "O", "O", "O", "Sn", "Sn", "Sn", "Sn", "Sn", "Sn", "Sn", "Sn", "Sn", "Sn", "Sn", "Sn", "Sn", "Sr", "Sr", "Sr", "Pb", "Pb", "Pb", "Sr", "Sr", "Sr", "Sr", "Pb", "Pb", "Pb"], "cell": [[5.779, 0.0, 0.0], [0.0, 5.779, 0.0], [0.023023, -0.02079, 48.778128]], "positions": [[1.244616, 1.650646, 48.623863], [1.229965, 1.663876, 8.052448], [1.238337, 1.656316, 16.259161], [4.147071, 1.245254, 8.182554], [4.155443, 1.237694, 16.389267], [1.6403, 4.526186, 0.024159], [1.648672, 4.518626, 8.230872], [1.657044, 4.511066, 16.437585], [4.565778, 4.100004, 8.360978], [4.57415, 4.092444, 16.567691], [0.072716, 0.152603, 2.061083], [0.081088, 0.145043, 10.267796], [0.08946, 0.137483, 18.474509], [2.791012, 2.794884, 2.117905], [2.799384, 2.787324, 10.324618], [2.807756, 2.779764, 18.531331], [1.489095, 1.474663, 4.231611], [1.497467, 1.467103, 12.438324], [1.505839, 1.459543, 20.645037], [4.349553, 1.52604, 4.125533], [4.357925, 1.51848, 12.332246], [4.366297, 1.51092, 20.538959], [1.437819, 4.2454, 4.08118], [1.446191, 4.23784, 12.287893], [1.454563, 4.23028, 20.494606], [4.298277, 4.296778, 3.975102], [4.306649, 4.289218, 12.181815], [4.315021, 4.281658, 20.388528], [5.714656, 5.618837, 6.14563], [5.723028, 5.611277, 14.352343], [2.99636, 2.976556, 6.088808], [3.004732, 2.968996, 14.295521], [3.013104, 2.961436, 22.502234], [0.0, -0.0, 0.0], [0.008372, 5.77144, 8.206713], [0.016744, 5.76388, 16.413426], [2.897872, 2.88194, 8.206713], [2.906244, 2.87438, 16.413426], [0.004186, 5.77522, 4.103356], [0.012558, 5.76766, 12.310069], [0.02093, 5.7601, 20.516782], [2.893686, 2.88572, 4.103356], [2.902058, 2.87816, 12.310069], [2.91043, 2.8706, 20.516782], [2.90546, 5.76625, 2.102595], [2.913832, 5.75869, 10.309308], [2.922204, 5.75113, 18.516021], [0.028923, 2.861145, 2.119567], [0.037295, 2.853585, 10.32628], [0.045667, 2.846025, 18.532993], [2.881912, 0.00519, 6.104118], [2.890284, -0.00237, 14.310831], [5.758449, 2.910295, 6.087145], [5.766821, 2.902735, 14.293858], [5.775193, 2.895175, 22.500571], [1.347369, 1.543629, 24.26337], [1.347369, 1.543629, 32.327883], [1.347369, 1.543629, 40.392396], [4.192693, 1.263398, 24.863416], [4.192693, 1.263398, 32.927929], [4.192693, 1.263398, 40.992442], [4.16967, 1.284188, 0.278827], [1.632353, 4.474022, 24.305762], [1.632353, 4.474022, 32.370275], [1.632353, 4.474022, 40.434788], [4.477677, 4.193791, 24.905808], [4.477677, 4.193791, 32.970321], [4.477677, 4.193791, 41.034834], [4.454654, 4.214581, 0.321219], [0.42423, 0.035619, 26.600717], [0.42423, 0.035619, 34.66523], [0.42423, 0.035619, 42.729743], [2.52431, 2.923271, 26.600717], [2.52431, 2.923271, 34.66523], [2.52431, 2.923271, 42.729743], [1.347369, 1.543629, 28.938064], [1.347369, 1.543629, 37.002577], [1.347369, 1.543629, 45.06709], [4.192693, 1.263398, 28.338018], [4.192693, 1.263398, 36.402531], [4.192693, 1.263398, 44.467044], [1.632353, 4.474022, 28.895672], [1.632353, 4.474022, 36.960185], [1.632353, 4.474022, 45.024698], [4.477677, 4.193791, 28.295627], [4.477677, 4.193791, 36.36014], [4.477677, 4.193791, 44.424653], [5.400816, 5.701801, 22.568461], [5.400816, 5.701801, 30.632974], [5.400816, 5.701801, 38.697487], [5.400816, 5.701801, 46.762], [3.300736, 2.814149, 30.632974], [3.300736, 2.814149, 38.697487], [3.300736, 2.814149, 46.762], [0.023023, 5.75821, 24.584589], [0.023023, 5.75821, 32.649102], [0.023023, 5.75821, 40.713615], [2.912523, 2.86871, 24.584589], [2.912523, 2.86871, 32.649102], [2.912523, 2.86871, 40.713615], [2.8895, 2.8895, 0.0], [0.023023, 5.75821, 28.616845], [0.023023, 5.75821, 36.681358], [0.023023, 5.75821, 44.745871], [2.912523, 2.86871, 28.616845], [2.912523, 2.86871, 36.681358], [2.912523, 2.86871, 44.745871], [2.936251, 5.634687, 26.600717], [2.936251, 5.634687, 34.66523], [2.936251, 5.634687, 42.729743], [5.733276, 2.783083, 26.600717], [5.733276, 2.783083, 34.66523], [5.733276, 2.783083, 42.729743], [2.888795, 0.102733, 22.568461], [2.888795, 0.102733, 30.632974], [2.888795, 0.102733, 38.697487], [2.888795, 0.102733, 46.762], [0.09177, 2.954337, 30.632974], [0.09177, 2.954337, 38.697487], [0.09177, 2.954337, 46.762]]}, "structure_after_relaxing_A": {"symbols": ["O", "O", "O", "O", "O", "O", "O", "O", "O", "O", "O", "O", "O", "O", "O", "O", "O", "O", "O", "O", "O", "O", "O", "O", "O", "O", "O", "O", "O", "O", "O", "O", "O", "Hf", "Hf", "Hf", "Hf", "Hf", "Hf", "Hf", "Hf", "Ti", "Ti", "Ti", "Ba", "Ba", "Ba", "Sr", "Sr", "Sr", "Ba", "Ba", "Sr", "Sr", "Sr", "O", "O", "O", "O", "O", "O", "O", "O", "O", "O", "O", "O", "O", "O", "O", "O", "O", "O", "O", "O", "O", "O", "O", "O", "O", "O", "O", "O", "O", "O", "O", "O", "O", "O", "O", "O", "O", "O", "O", "Sn", "Sn", "Sn", "Sn", "Sn", "Sn", "Sn", "Sn", "Sn", "Sn", "Sn", "Sn", "Sn", "Sr", "Sr", "Sr", "Pb", "Pb", "Pb", "Sr", "Sr", "Sr", "Sr", "Pb", "Pb", "Pb"], "cell": [[5.779, 0.0, 0.0], [0.0, 5.779, 0.0], [0.023023, -0.02079, 48.778128]], "positions": [[1.368262, 1.575847, 48.608099], [1.229965, 1.663876, 8.052448], [1.235342, 1.65816, 16.251022], [4.147071, 1.245254, 8.182554], [4.162493, 1.248679, 16.428307], [1.650682, 4.51091, -0.131324], [1.648672, 4.518626, 8.230872], [1.658165, 4.515609, 16.413858], [4.565778, 4.100004, 8.360978], [4.566511, 4.098803, 16.58798], [0.167087, 0.112281, 2.065632], [0.081088, 0.145043, 10.267796], [0.148946, 0.108211, 18.49106], [2.682448, 2.841341, 2.133972], [2.799384, 2.787324, 10.324618], [2.726833, 2.808175, 18.545694], [1.474295, 1.484763, 4.261421], [1.497467, 1.467103, 12.438324], [1.516333, 1.454654, 20.730845], [4.335624, 1.512765, 4.073265], [4.357925, 1.51848, 12.332246], [4.354603, 1.49182, 20.44528], [1.441346, 4.250725, 4.150736], [1.446191, 4.23784, 12.287893], [1.508033, 4.278397, 20.641064], [4.305253, 4.285215, 3.969763], [4.306649, 4.289218, 12.181815], [4.3539, 4.253511, 20.340359], [5.693071, 5.635088, 6.148538], [5.723028, 5.611277, 14.352343], [3.022817, 2.963834, 6.088737], [3.004732, 2.968996, 14.295521], [3.196818, 2.907816, 22.481761], [0.003123, 0.010404, 0.002548], [0.008372, 5.77144, 8.206713], [0.020865, 5.762575, 16.423376], [2.897872, 2.88194, 8.206713], [2.897201, 2.877458, 16.421612], [-0.001815, 5.769209, 4.104378], [0.012558, 5.76766, 12.310069], [0.041057, 5.777309, 20.542804], [2.868252, 2.890828, 4.113821], [2.902058, 2.87816, 12.310069], [2.958133, 2.881604, 20.531047], [2.902045, 5.762544, 2.100775], [2.913832, 5.75869, 10.309308], [2.929826, 5.748087, 18.53515], [0.010264, 2.839031, 2.156779], [0.037295, 2.853585, 10.32628], [0.049681, 2.845718, 18.528484], [2.879852, 0.008931, 6.105585], [2.890284, -0.00237, 14.310831], [5.746168, 2.908858, 6.093328], [5.766821, 2.902735, 14.293858], [5.80829, 2.945924, 22.466066], [1.28996, 1.584036, 24.21047], [1.347369, 1.543629, 32.327883], [1.343777, 1.547459, 40.388368], [4.13809, 1.204787, 24.727295], [4.192693, 1.263398, 32.927929], [4.187166, 1.255814, 40.987443], [4.208472, 1.317858, 0.145632], [1.66435, 4.500073, 24.298123], [1.632353, 4.474022, 32.370275], [1.637023, 4.476193, 40.4415], [4.533009, 4.115284, 24.810323], [4.477677, 4.193791, 32.970321], [4.484207, 4.189136, 41.036085], [4.528943, 4.163846, 0.305946], [0.399928, 0.023678, 26.574881], [0.42423, 0.035619, 34.66523], [0.421563, 0.054027, 42.723585], [2.535403, 2.907798, 26.56193], [2.52431, 2.923271, 34.66523], [2.531696, 2.914081, 42.730666], [1.328175, 1.551094, 28.914905], [1.347369, 1.543629, 37.002577], [1.330646, 1.569433, 45.075128], [4.164298, 1.232321, 28.327495], [4.192693, 1.263398, 36.402531], [4.171054, 1.238968, 44.513663], [1.638111, 4.477193, 28.857081], [1.632353, 4.474022, 36.960185], [1.680705, 4.517031, 44.987599], [4.487956, 4.173263, 28.27012], [4.477677, 4.193791, 36.36014], [4.51838, 4.15948, 44.436919], [5.490705, 5.647999, 22.556412], [5.404586, 5.694182, 30.624048], [5.400816, 5.701801, 38.697487], [5.478059, 5.668615, 46.744121], [3.292838, 2.814961, 30.620216], [3.300736, 2.814149, 38.697487], [3.293638, 2.87484, 46.77003], [0.032898, 5.750953, 24.560119], [0.023023, 5.75821, 32.649102], [0.02313, 5.757518, 40.709567], [2.892757, 2.852679, 24.523058], [2.912523, 2.86871, 32.649102], [2.915741, 2.866595, 40.713968], [2.920805, 2.909622, 0.04951], [0.014856, 5.755499, 28.601207], [0.023023, 5.75821, 36.681358], [0.036778, 5.757201, 44.733854], [2.91236, 2.858911, 28.592515], [2.912523, 2.86871, 36.681358], [2.908129, 2.87323, 44.751567], [2.936335, 5.611688, 26.553559], [2.936251, 5.634687, 34.66523], [2.941407, 5.627759, 42.737273], [5.755646, 2.794793, 26.557437], [5.733276, 2.783083, 34.66523], [5.745775, 2.775533, 42.728317], [2.913824, 0.047019, 22.509049], [2.88284, 0.100657, 30.617706], [2.888795, 0.102733, 38.697487], [2.907504, 0.11157, 46.76283], [0.089118, 2.954667, 30.623919], [0.09177, 2.954337, 38.697487], [0.02464, 2.959727, 46.791115]]}}, "run_times": ["r²SCAN relaxation of a strained layer in the DFT code, 4 runs (20 atoms): 78 to 188 s each on 16 vCPUs (AMD EPYC, Intel Xeon).", "r²SCAN bands and permittivity of a strained layer in the DFT code, 2 runs (20 atoms): 150 to 286 s each on 16 vCPUs (AMD EPYC, Intel Xeon).", "r²SCAN, HSE06, dielectric-dependent hybrid and spin–orbit levels of a strained layer in the DFT code, 2 runs (20 atoms): 204 to 294 s each on 16 vCPUs (AMD EPYC, Intel Xeon).", "r²SCAN relaxation of the superlattice (120 atoms): 422 s on 16 vCPUs (AMD EPYC)."]}